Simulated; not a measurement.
{"formula": "NbSe4", "space_group": "P4/mcc", "property": "phonon-limited electrical resistivity", "method": {"name": "An attempt at harmonic phonons and their coupling to the electrons by linear response in r²SCAN, without spin–orbit coupling", "program": "dft", "known_error": "In our tests, several metals that have been made had an imaginary phonon in PBEsol, and of the 48 that didn't, three had one in r²SCAN."}, "caution": "The crystal's structure or ground state is in some doubt; see the notes after the results.", "structure": {"cell": {"a": 5.951, "c": 6.445}, "sites": [["Nb", "2a", 0, 0, 0.25], ["Se", "8m", 0.1344, 0.3367, 0]], "relaxed_in": "r²SCAN", "starting_structure": "a calculated one from the Materials Project"}, "values": {"resistivity_300K_microohm_cm": null}, "ground_state": {"method": "r²SCAN", "program": "dft", "energy_above_hull_meV_per_atom": 49, "magnetic_order": "none"}, "notes_on_the_results": {"notes": ["No value is given. In r²SCAN it has an imaginary harmonic phonon, of 10.2i meV at q = (0.33, 0.33, 0.33) in the reciprocal axes of the cell that is given. The crystal may distort, or be held by its atoms' own motion, or the functional may be wrong. In that phonon, Nb has 72% of the atoms' mean square displacement and Se 28%. That displacement is 74% along c and 26% in the plane of a and b. Of the mean square motion between Nb and its nearest neighbours (Se), 15% is along the bonds and the rest across them. There were 2 runs, in which the phonons' mesh, the k-points and the Fermi surface's mesh stood for supercells of the following widths. At 13, 39 and 103 Å, some phonons came out imaginary between the calculated wavevectors. At 18, 36 and 95 Å, a calculated phonon was imaginary, at 10.2i meV.", "The remaining notes are on the crystal's structure and ground state.", "Another structure of this formula, one from the Materials Project in space group P4/ncc, lies 10 meV per atom below the crystal."]}, "run_times": {"this_property": ["r²SCAN single point, 2 runs (10 atoms): 7 s (36 k-points) and 15 s (360 k-points) on 4 vCPUs (Intel Xeon 6975P-C).", "r²SCAN relaxation (10 atoms, 192 k-points, 2 steps): 18 s on 4 vCPUs (Intel Xeon Platinum 8259CL).", "r²SCAN DFPT electron–phonon coupling with its ground state, Boltzmann resistivity and Eliashberg equations, completed despite an imaginary phonon (10 atoms, 216 k-points, 8-point q-mesh, 4,096-point fine k- and q-mesh): 15 min on 60 vCPUs (AMD EPYC).", "r²SCAN DFPT electron–phonon coupling with its ground state, Boltzmann resistivity and Eliashberg equations, stopped early after an imaginary phonon (10 atoms, 6×6×6 k-mesh, 3×3×3 q-mesh): 3.3 min on 60 vCPUs (Intel Xeon).", "Together these used 19 vCPU-hours."]}}